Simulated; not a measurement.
{"formula": "Ag2ZnSiO4", "space_group": "I-4", "property": "surface energy and band edges", "of": {"face": "(2 1 3)", "terminations": ["O, with ZnO2 at 0.28 Å and Si at 0.73 Å beneath it as cut", "O, with Ag at 0.75 Å beneath it as cut"]}, "method": {"name": "r²SCAN on a slab", "program": "dft"}, "notes": ["The cut isn't flat, but goes round some atoms.", "The cut breaks 11.8 Ag–O (2.36 to 2.41 Å) and 5.0 Zn–O (1.95 Å) bonds per nm², for the two new faces together.", "The slab's two sides differ, so its energy and stress are their means, and any pair of numbers is in the order of the terminations.", "The slab is bare and stoichiometric. A learned potential (PET-OMat) chose its cut.", "The remaining notes are on the crystal's structure and ground state.", "r²SCAN puts Cu's and Ag's filled d levels too high, so such a compound's gap is typically 0.8 to 1.5 eV too narrow, and can close."], "caution": "Some of these results are doubtful; see the notes after them.", "values": {"mean_surface_energy_J_per_m2": null, "ionisation_energy_eV": null, "electron_affinity_eV": null}, "structure": {"cell": {"a": 4.996, "c": 8.272}, "sites": [["Ag", "2a", 0, 0, 0], ["Ag", "2c", 0, 0.5, 0.25], ["Zn", "2b", 0, 0, 0.5], ["Si", "2d", 0, 0.5, 0.75], ["O", "8g", 0.1519, 0.2773, 0.6376]], "relaxed_in": "r²SCAN", "starting_structure": "a calculated one from the Alexandria database", "slab": {"atoms": 72, "thickness_A": 15.6, "surface_cell": {"a": 5.44, "b": 11.17, "gamma": 78.1}}}, "ground_state": {"method": "r²SCAN", "program": "dft", "energy_above_hull_meV_per_atom": 14, "magnetic_order": "none"}, "notes_on_the_results": {"notes": ["As cut, the slab has an electric field inside, from a polar cut or from charge that passes between its sides, and it wasn't relaxed. Another termination of this face needn't have one. Such a field tilts a slab's levels, and makes its energy depend on its thickness. So its figures are unreliable, and none is given as a value."], "on_the_method": {"known_error": "None applies, since it gives no value."}}, "run_times": {"this_property": ["The learned potential PET-OMat, first guess at the structure, which DFT may not use (8 atoms): 12 s on 4 vCPUs (Intel Xeon).", "The learned potential PET-OMat, screening and relaxations of candidate slabs, 5 runs (at most 128 atoms): from 84 s (1 face) to 8.8 min (14 faces) on 16 vCPUs, summing to 16 min.", "r²SCAN single point, 17 runs: from 13 s (16 atoms, 144 k-points) to 4.5 min (80 atoms, 66 k-points, cell with vacuum) on 16 vCPUs (AMD EPYC), summing to 21 min.", "r²SCAN single point, 7 runs: from 21 s (8 atoms, 288 k-points) to 36 s (40 atoms, 8 k-points, cell with vacuum) on 4 vCPUs (AMD EPYC), summing to 3.3 min.", "r²SCAN relaxation in a fixed cell, 4 runs (cell with vacuum): from 54 s (40 atoms, 15 k-points, 7 steps) to 78 s (80 atoms, 12 k-points, 7 steps) on 16 vCPUs (AMD EPYC), summing to 4.3 min.", "r²SCAN single point with band energies, 2 runs (cell with vacuum): 94 s (64 atoms, 24 k-points, bands at 22 k-points) and 97 s (80 atoms, 16 k-points, bands at 16 k-points) on 16 vCPUs (AMD EPYC).", "r²SCAN single point with band energies (8 atoms, 6×6×6 k-mesh, bands at 1 k-point): 9 s on 4 vCPUs (AMD EPYC).", "HSE06 single point with band energies (8 atoms, 6×6×6 k-mesh, bands at 1 k-point): 14 s on 16 vCPUs (AMD EPYC).", "HSE06 single point, 2 runs (cell with vacuum): 96 s (40 atoms, 8 k-points) and 2.0 min (48 atoms, 6 k-points) on 16 vCPUs (AMD EPYC).", "Together these used 13 vCPU-hours.", "These runs were for 6 cuts of its faces together."]}}